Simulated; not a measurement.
{"formula": "LaAl2", "space_group": "P6_3/mmc", "property": "Bader charges", "method": {"name": "r²SCAN, with Bader's analysis of the density", "program": "our DFT code", "known_error": "In our tests on over 100 crystals, our DFT code's and VASP's mean charges of an element differed by 0.01 e in the median, and by about 0.3 e at most, in perchlorates, where our DFT code's match a calculation with all the electrons."}, "notes": ["Sites are numbered by element in the order of the structure's list, and are given only where an element's atoms differ by 0.05 e or more.", "A Bader charge is not an oxidation state: in a salt it's usually smaller, and in an alloy it also counts how the atoms share the space.", "Our own script averages the atoms' charges, and gives any maximum of the density on a bond between two like atoms of a non-metal or metalloid to those atoms.", "Electrons between the atoms, as in an electride, count as an atom's unless the density has a maximum there."], "structure": {"cell": {"a": 5.749, "c": 9.435}, "sites": [["La", "4f", "1/3", "2/3", 0.0694], ["Al", "2a", 0, 0, 0], ["Al", "6h", 0.8295, 0.659, 0.25]], "relaxed_in": "r²SCAN", "starting_structure": "a calculated one from the Alexandria database"}, "values": {"mean_charges_e": {"La": 1.09, "Al": -0.55}, "charges_of_unlike_sites_e": {"Al1": -0.47, "Al2": -0.57}, "mean_basin_volumes_Å3": {"La": 23.6, "Al": 22.0}}, "ground_state": {"method": "r²SCAN", "program": "our DFT code", "energy_above_hull_meV_per_atom": 21, "magnetic_order": "none"}, "notes_on_the_results": {"notes": ["The remaining notes are on the crystal's structure and ground state.", "The crystal lies 21 meV per atom above another structure of this formula, one from the Materials Project in space group Fd-3m."]}, "run_times": {"this_property": ["Our DFT code, r²SCAN single point with Bader charges (12 atoms, 486 k-points): 17 s on 4 vCPUs (AMD EPYC)."]}}